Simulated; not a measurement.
{"formula": "Mn3SnO6", "space_group": "Pc", "property": "effective masses", "method": {"name": "r²SCAN+U without spin–orbit coupling or phonons, as the bare bands' conductivity masses, averaged over each edge's carriers at 300 K", "program": "The DFT code and BoltzTraP2 26.3.1"}, "notes": ["A carrier's mass is the harmonic mean over directions.", "The distance to the next band is the least at one k-point, among the states within 0.1 eV of the edge.", "The moments are held in their order, which a real crystal may have lost at 300 K. Another order, even of nearly the same energy, can halve or double a heavy mass.", "Values are capped at 50 mₑ. A heavier mass is only rough, and the interpolation's noise can make it far too light.", "These masses can depend strongly on the U, and with the same U two codes differed by a quarter in one of our tests. Real carriers in such a crystal may hop as small polarons, which are left out.", "Coordinates of k are in the reciprocal axes of the conventional cell.", "The remaining notes are on the crystal's structure and ground state.", "In our tests on oxides, the gap in r²SCAN with a U missed measured ones by 0.5 eV on average, and was about as often too wide as too narrow.", "r²SCAN+U can choose the wrong magnetic order, or give one to a crystal that really has none.", "With a U, an order of the d orbitals can distort a crystal far more than it really does."], "caution": "Some of these results are doubtful; see the notes after them.", "structure": {"cell": {"a": 5.076, "b": 5.232, "c": 9.574, "beta": 120.86}, "sites": [["Mn", "2a", 0, 0.1839, 0], ["Mn", "2a", 0.209, 0.2457, 0.718], ["Mn", "2a", 0.4184, 0.3036, 0.4525], ["Sn", "2a", 0.7062, 0.2587, 0.2128], ["O", "2a", 0.0905, 0.0678, 0.2612], ["O", "2a", 0.3059, 0.4593, 0.1356], ["O", "2a", 0.3813, 0.0362, 0.607], ["O", "2a", 0.6389, 0.3395, 0.9802], ["O", "2a", 0.7831, 0.1407, 0.435], ["O", "2a", 0.9907, 0.4249, 0.8025]], "relaxed_in": "r²SCAN+U (U = 1.7 eV on Mn)", "starting_structure": "a calculated one from the Alexandria database"}, "values": {"electron_mass_mₑ": 1.6, "electron_masses_by_direction_mₑ": {"along b": 0.82, "along a": 1.6, "normal to the ab plane": 19}, "electron_density_of_states_mass_mₑ": 2.1, "effective_density_of_conduction_states_at_300_K_per_cm3": 7.9e+19, "conduction_bottom_at": "zone-boundary point k = (0.5, 0.5, −0.5)", "distance_to_the_next_conduction_band_of_its_spin_eV": 0.53, "hole_mass_mₑ": 6.0, "hole_masses_by_direction_mₑ": {"along b": 2.3, "at 5° from a": 21, "at 5° from the normal to the ab plane": "over 50"}, "hole_density_of_states_mass_mₑ": 7.6, "effective_density_of_valence_states_at_300_K_per_cm3": 5.3e+20, "valence_top_at": "zone-boundary point k = (0.5, 0.5, 0)", "distance_to_the_next_valence_band_of_its_spin_eV": 0.41}, "ground_state": {"method": "r²SCAN+U", "program": "dft", "energy_above_hull_meV_per_atom": 87, "magnetic_order": "antiferromagnetic"}, "notes_on_the_results": {"notes": ["Holes, whose edge lies at the zone-boundary point k = (0.5, 0.5, 0): 2.28 mₑ along b, 20.9 at 5° from a and 58 at 5° from the normal to the ab plane, with a harmonic mean of 5.96. Their density-of-states mass, with all bands and valleys, is 7.63 mₑ. At the edge's own wavevector, the next band of its spin lies 0.72 eV lower. Among the states within 0.1 eV of the edge, that vertical distance falls to about 0.41 eV.", "The gap of these bands, 0.87 eV, is well under HSE06's, 2.03, but HSE06 can overstate the gaps of such compounds, so either may be the nearer.", "The remaining notes are on the crystal's structure and ground state.", "The crystal's relaxation began in space group P2_1/c with 20 atoms in the primitive cell, and didn't keep that symmetry.", "Against the structure on which the magnetic orders were first compared, the lowest one's relaxation shifts atoms by up to 0.18 Å."], "on_the_method": {"known_error": "We have no test on magnets or on bands as narrow as its holes', whose masses depend strongly on the functional and the U, and whose real carriers often hop as small polarons."}}, "run_times": {"this_property": ["r²SCAN+U single point with band energies, 5 runs (20 atoms, 200 k-points, spin-polarised): from 64 s (bands at 122 k-points) to 2.2 min (bands at 320 k-points) on 16 vCPUs (AMD EPYC), summing to 8.4 min.", "BoltzTraP2, band interpolation and Boltzmann transport (20 atoms, 6 bands, 628 irreducible k-points): 9 s on 4 vCPUs (AMD EPYC).", "Together these used 2.2 vCPU-hours."]}}